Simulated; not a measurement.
{"formula": "Tl2MoBr6", "space_group": "I4/m", "property": "refractive index and optical absorption", "method": {"name": "r²SCAN+U+rVV10 by independent particles, moved to HSE06's gap, without excitons, local fields, phonons or spin–orbit coupling", "program": "dft", "known_error": "We have no test on magnets, and in our tests on 54 other crystals with direct gaps over 1.2 eV, it missed the refractive index measured below the gap by 3% on average."}, "notes": ["In a magnet one shift for all transitions is crude, and those within an ion's own shell, which colour many such crystals, are missing. With Tl, spin–orbit coupling could lower the edge by anything from almost nothing to about 1.2 eV, and no value from this spectrum is corrected for that. If p, d or f levels of Tl form a band edge, spin–orbit coupling mixes them, which can brighten a weak or forbidden transition, though not one that parity forbids, and can shrink the spread between polarisations.", "Spin–orbit coupling, which is left out, may change the gap and this spectrum.", "The onsets share the error of HSE06's gap. In our one test on a magnet of a 4d or 5d metal HSE06's gap was about 2 eV wider than the measured one, and in 44 magnetic insulators of 3d metals it missed by 0.7 eV on average.", "The remaining notes are on the crystal's structure and ground state.", "r²SCAN+U+rVV10 can choose the wrong magnetic order, or give one to a crystal that really has none.", "With a U, an order of the d orbitals can distort a crystal far more than it really does."], "caution": "Some of these results are doubtful; see the notes after them.", "values": {"refractive_index_at_long_wavelengths": 2.39, "electronic_permittivity": 5.72, "refractive_index_at_589_nm": 2.16, "refractive_index_at_589_nm_by_polarisation": {"across c": 2.11, "along c": 2.3}, "birefringence_at_long_wavelengths": 0.256, "birefringence_at_589_nm": 0.193, "abbe_number": null, "onset_of_direct_absorption_at_1_per_μm_eV": 1.49, "onset_above_band_gap_eV": 0.59, "onset_of_direct_absorption_at_10_per_μm_eV": 1.64, "direct_absorption_at_589_nm_per_μm": 7.4, "efficiency_of_an_ideal_solar_cell_0.5_μm_thick_by_direct_absorption_percent": 16.6}, "structure": {"cell": {"a": 6.995, "c": 11.126}, "sites": [["Tl", "4d", 0, 0.5, 0.25], ["Mo", "2a", 0, 0, 0], ["Br", "4e", 0, 0, 0.2339], ["Br", "8h", 0.1993, 0.3019, 0]], "relaxed_in": "r²SCAN+U+rVV10 (U = 2.7 eV on Mo)", "starting_structure": "a calculated one, made by putting other elements into a structure from the Materials Project or the Crystallography Open Database and relaxing it with the learned potential PET-OMat"}, "ground_state": {"method": "r²SCAN+U+rVV10", "program": "dft", "energy_above_hull_meV_per_atom": 19, "magnetic_order": "antiferromagnetic"}, "notes_on_the_results": {"notes": ["Every transition is moved up by 0.44 eV, which makes the least direct gap 1.32 eV, as in HSE06. The band gap in HSE06 is 0.90 eV, and without phonons nothing is absorbed between the two.", "The transition across r²SCAN+U+rVV10's least direct gap is forbidden or nearly so: its Kane energy 2|p|²/m is under 0.01 eV. The first transition at that point whose mean Kane energy is 1 eV or more lies 0.20 eV higher.", "Some polarisation reaches 1 per μm at 1.48 eV, and at 1.71 eV all of them do, a spread of 0.23 eV. By axis, it is first reached at 1.48 eV across c and 1.71 eV along c.", "Up to 8 eV, the mean ε₂, smoothed by 0.1 eV, has 5 peaks, of which the lowest in energy and the most prominent are 3.5 at 1.7 eV, 4.8 at 4.5 eV, 7.1 at 5.4 eV and 7.4 at 6.0 eV.", "Light of 589 nm lies above the direct gap, so the index there is the real part of a complex one, which we haven't tested and which can change fast with the wavelength. The mean index rises by 0.0283 from 656 to 486 nm, for an Abbe number of 41.1, which doesn't count, since the crystal absorbs at or near those wavelengths.", "Sunlight (AM1.5G) offers 52.1 mA/cm² above the band gap of 0.90 eV, of which a film 500 nm thick on a mirror, with no reflection at its front, absorbs 30.0 by direct transitions. With only the radiative loss of a perfect absorber with that gap, a film's efficiency would be 16.6%. With so indirect a gap a real film also absorbs with a phonon's help, as silicon does, and could be far more efficient.", "The remaining notes are on the crystal's structure and ground state.", "The crystal's relaxation began in space group Fm-3m with 9 atoms in the primitive cell, and didn't keep that symmetry.", "The gap in r²SCAN+U+rVV10 may be too narrow, but a U on Mo or W can also open a gap in a crystal that is really a metal."]}, "run_times": {"this_property": ["HSE06 single point with band energies, 2 runs (18 atoms, 18 k-points, bands at 7 k-points, spin-polarised): 44 to 68 s each on 32 vCPUs (Intel Xeon).", "PBEsol+U single point, 5 runs (18 atoms, 9 k-points, spin-polarised): 11 to 33 s each on 4 vCPUs (Intel Xeon), summing to 87 s.", "PBEsol+U search for the lowest filling of the orbitals (18 atoms, 9 k-points, spin-polarised, light settings): 2.6 min on 4 vCPUs (Intel Xeon).", "r²SCAN+U+rVV10 single point with independent-particle optics (18 atoms, 72 k-points, 36-point k-mesh for the optics, 188 bands, k·p interpolation between the k-points, spin-polarised): 93 s on 16 vCPUs (Intel Xeon).", "r²SCAN+U+rVV10 single point with independent-particle optics (18 atoms, 72 k-points, 1 k-point for the optics, 39 empty bands, spin-polarised): 83 s on 16 vCPUs (Intel Xeon).", "Together these used 2.0 vCPU-hours."]}}